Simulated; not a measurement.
{"formula": "HfTe5", "space_group": "Cmcm", "property": "Raman spectrum", "method": {"name": "harmonic modes at Γ, from force constants by displacements in r²SCAN+rVV10", "program": "The DFT code, with our own scripts for the modes and their symmetries", "known_error": "In our tests on 8 metals, half of 23 measured Raman lines were met within 2.1%, but three were 13 to 15% off."}, "notes": ["Only a few kinds of bond are examined in naming a mode's motion, so it may also stretch others.", "The lines' areas aren't calculated.", "The k-points can move a metal's low modes far: in our tests a denser mesh raised one by half in one metal, and made a large imaginary one real in another.", "The values leave out spin–orbit coupling."], "caution": "Some of these results are doubtful; see the notes after them.", "structure": {"cell": {"a": 3.997, "b": 14.731, "c": 13.71}, "sites": [["Hf", "4c", 0, 0.184, 0.25], ["Te", "4c", 0, 0.8335, 0.25], ["Te", "8f", 0, 0.2891, 0.0657], ["Te", "8f", 0, 0.4294, 0.6495]], "relaxed_in": "r²SCAN+rVV10", "starting_structure": "a measured one from the Crystallography Open Database"}, "values": {"lines_allowed_by_symmetry": 18, "strongest_line_cm-1": null, "strongest_line_percent_of_area": null, "strongest_line_efficiency_1e-9_per_cm_per_sr": null, "total_efficiency_1e-9_per_cm_per_sr": null, "lines": [{"frequency_cm-1": 35, "symmetry": "B1g", "kinetic_energy_and_motion": "Te 69%, Hf 31%"}, {"frequency_cm-1": 37, "symmetry": "Ag", "kinetic_energy_and_motion": "Te 71%, Hf 29%"}, {"frequency_cm-1": 46, "symmetry": "B3g", "kinetic_energy_and_motion": "Te 91%"}, {"frequency_cm-1": 66, "symmetry": "B2g", "kinetic_energy_and_motion": "Te 100%; stretches Te–Te"}, {"frequency_cm-1": 74, "symmetry": "B3g", "kinetic_energy_and_motion": "Te 74%, Hf 26%"}, {"frequency_cm-1": 81, "symmetry": "B2g", "kinetic_energy_and_motion": "Te 100%; stretches Te–Te"}, {"frequency_cm-1": 95, "symmetry": "B3g", "kinetic_energy_and_motion": "Te 96%; stretches Te–Te"}, {"frequency_cm-1": 98, "symmetry": "B1g", "kinetic_energy_and_motion": "Te 100%"}, {"frequency_cm-1": 116, "symmetry": "Ag", "kinetic_energy_and_motion": "Te 94%"}, {"frequency_cm-1": 118, "symmetry": "B3g", "kinetic_energy_and_motion": "Te 98%"}, {"frequency_cm-1": 119, "symmetry": "Ag", "kinetic_energy_and_motion": "Te 96%"}, {"frequency_cm-1": 127, "symmetry": "B1g", "kinetic_energy_and_motion": "Te 95%; stretches Te–Te"}, {"frequency_cm-1": 138, "symmetry": "B1g", "kinetic_energy_and_motion": "Hf 64%, Te 36%; stretches Hf–Te"}, {"frequency_cm-1": 142, "symmetry": "Ag", "kinetic_energy_and_motion": "Te 83%, Hf 17%; stretches Te–Te"}, {"frequency_cm-1": 159, "symmetry": "B3g", "kinetic_energy_and_motion": "Hf 53%, Te 47%; stretches Hf–Te"}, {"frequency_cm-1": 166, "symmetry": "Ag", "kinetic_energy_and_motion": "Te 72%, Hf 28%; stretches Te–Te and Hf–Te"}, {"frequency_cm-1": 172, "symmetry": "B3g", "kinetic_energy_and_motion": "Te 93%; stretches Te–Te"}, {"frequency_cm-1": 209, "symmetry": "Ag", "kinetic_energy_and_motion": "Te 83%, Hf 17%; stretches Hf–Te and Te–Te"}], "optical_modes_by_where_symmetry_allows_them": {"Raman": "6Ag + 4B1g + 2B2g + 6B3g", "infrared": "5B1u + 5B2u + 3B3u", "neither Raman nor infrared": "2Au"}}, "ground_state": {"method": "r²SCAN+rVV10", "program": "dft", "energy_above_hull_meV_per_atom": 0, "magnetic_order": "none"}, "notes_on_the_results": {"notes": ["In r²SCAN+rVV10 the crystal has no gap, so any laser would be in resonance.", "In its harmonic spectrum, by frozen waves, a mode at Γ or on the zone's boundary is too soft, beside the calculation's noise, to be sure of its frequency or that it's real.", "The remaining notes are on the crystal's structure and ground state.", "The ground state's bands, in r²SCAN+rVV10, touch or overlap only slightly, and that functional can close a real gap.", "Spin–orbit coupling takes the ground state's density of states at the Fermi level from 0.04 to 0.01 per eV per atom."]}, "run_times": {"this_property": ["r²SCAN+rVV10 finite-difference Γ-point phonons with their ground state (12 atoms, 240 k-points): 17 min on 16 vCPUs (AMD EPYC)."]}}